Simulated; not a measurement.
{"formula": "LaPt2Zn", "space_group": "Pmmn", "property": "plasma frequency and Fermi velocity", "method": {"name": "r²SCAN", "program": "The DFT code and BoltzTraP2 26.3.1", "known_error": "In our tests on 28 metals, its plasma frequencies missed the measured ones by 13% in the median and were mostly too high, most of all in the magnets Fe and FeSn, at 1.7 and 2.6 times the measured."}, "notes": ["BoltzTraP2 interpolated the bands from 546 irreducible k-points. The sums over the Fermi surface are at 300 K, without spin–orbit coupling. The plasma frequency is Drude's, unscreened. All electrons are taken to have one mean free path λ, which isn't calculated. Correlations that make electrons heavier are left out."], "caution": "The crystal's structure or ground state is in some doubt; see the notes after the results.", "values": {"plasma_frequency_eV": 4.51, "rms_fermi_velocity_1e5_m_per_s": 6.84, "resistivity_times_mean_free_path_1e-16_ohm_m2": 17.3, "lowest_plasma_frequency_eV": 1.93, "highest_plasma_frequency_eV": 5.46, "resistivity_times_mean_free_path_along_best_axis_1e-16_ohm_m2": 12.3, "resistivity_times_mean_free_path_along_worst_axis_1e-16_ohm_m2": 87.8}, "structure": {"origin_choice": 2, "cell": {"a": 4.359, "b": 6.813, "c": 5.588}, "sites": [["La", "2a", 0.25, 0.25, 0.152], ["Pt", "4e", 0.25, 0.0448, 0.6556], ["Zn", "2b", 0.25, 0.75, 0.3506]], "relaxed_in": "r²SCAN", "starting_structure": "a calculated one from the Alexandria database"}, "ground_state": {"method": "r²SCAN", "program": "dft", "energy_above_hull_meV_per_atom": 50, "magnetic_order": "none"}, "notes_on_the_results": {"notes": ["The plasma frequency is 5.46 eV along a, 5.23 along b and 1.93 along c, with a root mean square of 4.51. On their own k-mesh, these sums have 0.34 states per eV and atom at the Fermi level.", "The resistivity times λ is 12.3 × 10⁻¹⁶ Ω m² along b, 12.4 along a and 87.8 along c, with a harmonic mean of 17.3.", "The remaining notes are on the crystal's structure and ground state.", "Another structure of this formula, one from Alexandria in space group R-3m, lies 26 meV per atom below the crystal."]}, "run_times": {"this_property": ["r²SCAN single point with band energies (8 atoms, 280 k-points, bands at 84 k-points): 29 s on 4 vCPUs (Intel Xeon).", "r²SCAN single point with band energies, 4 runs (8 atoms, 280 k-points): from 10 s (bands at 216 k-points) to 21 s (bands at 320 k-points) on 16 vCPUs, summing to 57 s.", "BoltzTraP2, band interpolation and Boltzmann transport, 3 runs (8 atoms, 5 bands): from 5 s (84 irreducible k-points) to 7 s (216 irreducible k-points) on 4 vCPUs (Intel Xeon), summing to 18 s.", "Together these used 18 vCPU-minutes."]}}